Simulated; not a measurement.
{"film": "amorphous In–Ga–Zn oxide (In:Ga:Zn = 2:1:1)", "defect": "two H in an oxygen vacancy", "method": "Plane-wave PAW DFT in VASP 6.6.1, with the potentials In_d, Ga_d_GW, Zn, O and H, at 450 eV, in a periodic amorphous cell of about 72 metal atoms, made self-consistent at the one k-point (¼, ¼, ¼). Each run begins with a rough one in PBEsol, which in a charged cell gives a BRMIX warning, as it starts from neutral atoms. Every run is a single point at a structure that r²SCAN relaxed in our DFT code, in a cell that a learned potential had quenched. A defect's structure is a minimum from a search about one site. It needn't be the lowest there, nor its charge the stable one. The cell has one defect for about 100 O, and a uniform background cancels any charge. Its O are matched to the perfect film's by the least movement, which also names any vacant site, and a distance from the defect is from the nearest of that site and its H. r²SCAN and LAK are meta-GGAs, and HSE06 is a screened hybrid. A quadrupole coupling, as NMR sees it, is C_Q = eQV_zz/h, where V_zz is the largest principal value in size of the electric field gradient at the nucleus, with the atoms at rest and no spin. η is that tensor's asymmetry, from 0 to 1, and near 1 the sign of C_Q means little. Q is 2.85783 for ²H, −25.58 for ¹⁷O, 772 for ¹¹⁵In, 107 for ⁷¹Ga and 122 for ⁶⁷Zn, in mb (Pyykkö, Mol. Phys. 116, 1328, 2018), the last good to 8%. The cores are frozen, so their polarisation is left out. The atoms described are any H, any hydroxyl's O, the nearest metal to any H on metal and, where electrons are trapped, the nearby metal or pair of metals whose spheres gain most s electrons in r²SCAN. Beside an H, those must also match the metals that hold the electrons in our DFT code. If that leaves no O or no metal, the most changed one is added, which is that within 4 Å whose 1s level the defect moves most, up or down. In, Ga and Zn count as bonded to O within 2.65, 2.35 and 2.5 Å, and to H within 2.45, 2.2 and 2.25, and H to O within 1.3.", "film's_making": "The film is modelled by 8 cubic, periodic and stoichiometric cells of 171 atoms, with no surface and no hydrogen of their own. A learned potential cooled each from a melt, at 10 K/ps from 1,900 to 700 K, at no pressure. r²SCAN relaxed the cells to zero pressure, though a cube keeps a shear stress of about 1 GPa, and aged them: it put a vacancy (neutral, and +2) or a proton at each O, or a hydride beside each metal atom, relaxed, undid that and relaxed again, and kept any form that was over 0.04 eV lower with no O–O or metal–metal bond. A wider search can still find lower ones. A sputtered or ALD film isn't made so, and its structure may differ.", "known_errors": "Against PySCF's r²SCAN with all electrons in 11 small molecules, the gradients at In, Ga and Zn were on average 10 to 12% too small with the usual potentials, and 2 to 4% with semicore ones, which free the next s and p shells. With either they were about 4% too small at O, and 3% too large at H. In four cells of amorphous InGaZnO₄, semicore potentials raised In's by 10%, Ga's by 9% and Zn's by 4%. No value here is corrected for that. In five defects' cells with the usual potentials, a cutoff of 600 eV or four k-points moved an element's in r²SCAN by under 1% on average. No larger cell was tried, and no second code has repeated a film.", "lab_check": "Against seven measured couplings of Zn, Ga and O in crystalline oxides and hydroxides, r²SCAN's median miss was 20%, which misses our bar of 15%, LAK's 20% and HSE06's 18%. r²SCAN's were 20 to 26% too small at three Ga, 43% at the one Zn, and up to 17% too large at three O. With semicore potentials, which we tried afterwards, its median miss was 18%. We found none at In or H, or in a film.", "series": "Quadrupole couplings: pairs of H in oxygen vacancies in amorphous In–Ga–Zn oxide (In:Ga:Zn = 2:1:1)", "cell": {"name": "cell 7, site 160", "atoms_with_no_defect": "In36 Ga18 Zn18 O99", "side_Å": 13.11, "film's_density_g/cm³": 6.1}, "charge": "0", "hydrogen_is": "two H on metals", "metals_about_the_vacant_site_in_the_perfect_film": "Ga2Zn", "atoms_within_4_Å_of_the_defect_or_described_below,_by_their_numbers_in_this_cell,_xyz_in_Å": "the vacant site: 0.14 -0.20 -0.28; H 170: 0.00 0.00 0.00; H 171: 1.02 -0.75 -1.75; Ga 37: -0.70 1.25 0.60; Ga 42: 2.04 -1.31 -0.68; Zn 65: -0.57 -1.61 0.78; O 143: 0.76 -2.74 -0.16; Ga 41: -1.47 -1.31 -2.28; O 145: -1.18 0.46 -2.49; O 141: -1.94 -1.76 -0.53; O 123: 1.51 1.82 -1.71; O 139: 3.60 -0.43 -1.35; O 130: 2.45 -0.61 1.03; O 93: 2.65 -2.89 -1.89; O 101: 0.88 2.34 1.00; O 122: -2.02 0.55 1.70; O 168: -0.47 -2.59 -3.13; Ga 46: 0.85 -3.49 -2.17; O 127: 0.12 -1.41 2.53; In 6: 0.34 1.62 -3.41; O 147: -1.53 2.55 -0.36; Zn 62: 3.23 1.23 -2.45; Zn 60: 3.67 -1.54 -3.04; O 74: 3.42 0.06 -3.98; O 121: 0.79 0.31 -4.98; In 5: 2.74 1.39 1.56; Ga 45: 1.26 3.29 -0.68; In 22: -1.32 -0.29 3.54; In 7: -2.63 1.95 -2.06; In 35: 2.19 -1.82 2.74", "about_this_form": ["The film doesn't go back once this defect is undone, so its changes include a lasting rearrangement."], "nuclei": [{"nucleus": "²H of atom 170", "is": "an H on metal", "neighbours_(and_how_many_O_each_metal_has)": "Ga at 1.56 Å (3 O), Zn at 1.88 Å (3 O); nearest O at 2.67 and 2.69 Å; H at 2.16 Å", "C_Q_MHz": {"r²SCAN": 0.079, "LAK": 0.083, "HSE06": 0.08}, "η": {"r²SCAN": 0.28, "LAK": 0.28, "HSE06": 0.29}}, {"nucleus": "²H of atom 171", "is": "an H on metal", "neighbours_(and_how_many_O_each_metal_has)": "Ga at 1.58 Å (4 O); nearest O at 2.56 and 2.61 Å; H at 2.16 Å", "C_Q_MHz": {"r²SCAN": 0.071, "LAK": 0.074, "HSE06": 0.072}, "η": {"r²SCAN": 0.1, "LAK": 0.1, "HSE06": 0.1}}, {"nucleus": "¹⁷O of atom 139", "is": "the most changed O within 4 Å", "neighbours_(and_how_many_O_each_metal_has)": "Ga at 1.83 Å (4 O), Ga at 1.92 Å (4 O), Zn at 2.02 Å (4 O), Zn at 2.03 Å (4 O)", "from_the_defect_Å": 2.63, "in_the_perfect_film": "Ga at 1.85 Å (4 O), Ga at 1.90 Å (4 O), Zn at 2.11 Å (4 O), Zn at 2.12 Å (4 O)", "moved_from_there_Å": 0.39, "in_the_perfect_film_in_r²SCAN": {"C_Q_MHz": -3.18, "η": 0.69}, "C_Q_MHz": {"r²SCAN": 2.29, "LAK": 2.19, "HSE06": 2.39}, "η": {"r²SCAN": 0.83, "LAK": 0.81, "HSE06": 0.88}}, {"nucleus": "⁷¹Ga of atom 37", "is": "the nearest metal to an H on metal", "neighbours": "O at 1.81, 1.86 and 1.97 Å; H at 1.56 Å; nearest metal Zn at 2.87 Å", "from_the_defect_Å": 1.56, "in_the_perfect_film": "O at 1.83, 1.83, 1.89 and 1.92 Å; nearest metal Zn at 3.01 Å", "moved_from_there_Å": 0.15, "in_the_perfect_film_in_r²SCAN": {"C_Q_MHz": 23.9, "η": 0.6}, "C_Q_MHz": {"r²SCAN": 32.1, "LAK": 31.9, "HSE06": 32.8}, "η": {"r²SCAN": 0.72, "LAK": 0.73, "HSE06": 0.73}}, {"nucleus": "⁷¹Ga of atom 42", "is": "the nearest metal to an H on metal", "neighbours": "O at 1.89, 1.92, 1.99 and 2.08 Å; H at 1.58 Å; nearest metal Zn at 2.88 Å", "from_the_defect_Å": 1.58, "in_the_perfect_film": "O at 1.83, 1.84, 1.85 and 1.90 Å; nearest metal Zn at 2.79 Å", "moved_from_there_Å": 0.72, "in_the_perfect_film_in_r²SCAN": {"C_Q_MHz": 19.2, "η": 0.64}, "C_Q_MHz": {"r²SCAN": -22.1, "LAK": -22.2, "HSE06": -22.6}, "η": {"r²SCAN": 0.97, "LAK": 0.98, "HSE06": 0.97}}], "other_atoms_within_4_Å": {"columns": "the atom (and its neighbours), its distance from the defect in Å, C_Q in MHz in the perfect film in r²SCAN, the same here in r²SCAN, LAK and HSE06, and η here in r²SCAN", "rows": ["Zn 65 (3 O and 1 H, was 5 O) 1.88 -36.3 32.6 32.7 -34.1 1.00", "O 143 (InGa2Zn) 2.56 4.30 2.82 2.65 2.96 0.91", "Ga 41 (4 O) 2.61 -24.0 15.7 15.9 16.3 0.93", "O 145 (In2Ga) 2.61 5.60 5.46 5.12 5.64 0.62", "O 141 (InGaZn) 2.61 4.63 5.44 5.01 5.70 0.11", "O 123 (InGaZn) 2.62 5.23 5.11 4.82 5.26 0.67", "O 130 (In2Ga) 2.68 5.35 5.67 5.34 5.85 0.36", "O 93 (Ga2Zn2, was GaZn3) 2.69 2.80 -2.28 -2.12 -2.41 0.90", "O 101 (In2Ga2) 2.69 2.08 1.45 1.45 -1.47 0.95", "O 122 (In2Ga, was In2GaZn) 2.70 5.00 4.91 4.55 5.17 0.42", "O 168 (Ga3) 2.74 5.86 5.15 4.79 5.36 0.23", "Ga 46 (5 O) 2.77 -8.6 7.9 8.0 8.1 0.95", "O 127 (In2Zn) 2.90 4.33 5.63 5.21 5.86 0.32", "In 6 (5 O) 2.97 131 188 186 196 0.42", "O 147 (In2Ga) 2.99 4.59 4.86 4.54 5.10 0.63", "Zn 62 (4 O) 3.05 30.3 22.4 22.9 22.7 0.25", "Zn 60 (4 O) 3.05 -32.2 -26.4 -26.4 -27.7 0.95", "O 74 (GaZn2) 3.38 4.74 4.84 4.48 5.01 0.17", "O 121 (InGa2) 3.41 5.52 5.35 4.94 5.58 0.38", "In 5 (4 O, was 5 O) 3.45 -345 -220 -216 -234 0.09", "Ga 45 (4 O) 3.59 20.3 22.5 22.8 23.7 0.91", "In 22 (6 O) 3.79 140 -120 -118 -128 0.96", "In 7 (6 O) 3.87 131 138 138 144 0.94", "In 35 (5 O) 3.95 270 138 136 145 0.70"]}, "run_times": ["r²SCAN ground state, with core levels and field gradients, in VASP, 2 runs (171 to 172 atoms): 644 to 706 s each on 16 vCPUs (Intel Xeon).", "LAK ground state, with core levels and field gradients, in VASP (172 atoms): 923 s on 16 vCPUs (AMD EPYC).", "HSE06 ground state, with core levels and field gradients, in VASP (172 atoms): 3,894 s on 16 vCPUs (Intel Xeon)."]}